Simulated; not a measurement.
{"formula": "Fe2Rh9Zn", "space_group": "P4/mmm", "property": "plasma frequency and Fermi velocity", "method": {"name": "r²SCAN", "program": "The DFT code and BoltzTraP2 26.3.1", "known_error": "In our tests on 28 metals, its plasma frequencies missed the measured ones by 13% in the median and were mostly too high, most of all in the magnets Fe and FeSn, at 1.7 and 2.6 times the measured."}, "notes": ["BoltzTraP2 interpolated the bands from 2052 irreducible k-points. The sums over the Fermi surface are at 300 K, without spin–orbit coupling. The plasma frequency is Drude's, unscreened. All electrons are taken to have one mean free path λ, which isn't calculated. Correlations that make electrons heavier are left out.", "These are the figures of the magnetic order that is given, and can change much with that order.", "The remaining notes are on the crystal's structure and ground state.", "r²SCAN puts the magnetic metals Cr, Fe and Co too low in energy beside many of their compounds, so one that has been made can seem unstable, most of all where that element is among its competing phases.", "r²SCAN can give a metal moments that are too large, or that the real one lacks, and can choose the wrong order."], "structure": {"cell": {"a": 3.781, "c": 11.356}, "sites": [["Fe", "2g", 0, 0, 0.3317], ["Rh", "1c", 0.5, 0.5, 0], ["Rh", "2e", 0, 0.5, 0.5], ["Rh", "2h", 0.5, 0.5, 0.3355], ["Rh", "4i", 0, 0.5, 0.1694], ["Zn", "1a", 0, 0, 0]], "relaxed_in": "r²SCAN", "starting_structure": "a calculated one from the Alexandria database"}, "values": {"plasma_frequency_eV": 4.28, "rms_fermi_velocity_1e5_m_per_s": 3.3, "resistivity_times_mean_free_path_1e-16_ohm_m2": 9.95, "lowest_plasma_frequency_eV": 3.6, "highest_plasma_frequency_eV": 4.58, "resistivity_times_mean_free_path_along_best_axis_1e-16_ohm_m2": 8.82, "resistivity_times_mean_free_path_along_worst_axis_1e-16_ohm_m2": 13.4}, "ground_state": {"method": "r²SCAN", "program": "dft", "energy_above_hull_meV_per_atom": 61, "magnetic_order": "antiferromagnetic"}, "notes_on_the_results": {"notes": ["The plasma frequency is 4.58 eV in the ab plane and 3.60 along c, with a root mean square of 4.28. On their own k-mesh, these sums have 0.87 states per eV and atom at the Fermi level.", "The resistivity times λ is 8.82 × 10⁻¹⁶ Ω m² in the ab plane and 13.4 along c, with a harmonic mean of 9.95."]}, "run_times": {"this_property": ["r²SCAN single point with band energies, 15 runs (12 atoms, 486 k-points, spin-polarised): from 38 s (bands at 126 k-points) to 2.8 min (bands at 320 k-points) on 16 vCPUs (Intel Xeon), summing to 25 min.", "BoltzTraP2, band interpolation and Boltzmann transport, 5 runs (12 atoms, 32 bands): from 4 s (56 irreducible k-points) to 42 s (2,052 irreducible k-points) on 4 vCPUs (AMD EPYC), summing to 70 s.", "Together these used 6.6 vCPU-hours."]}}